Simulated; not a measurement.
{"formula": "Cu2FeGeS4", "space_group": "I-42m", "property": "piezoelectric response", "method": {"name": "r²SCAN, from the Berry phases and stresses of strained cells, the Born charges and the vibrations at Γ, at 0 K, with those charges from Berry phases, and with the electronic permittivity in PBEsol+U (U = 3.5 eV on Fe), in its magnetic order and averaged over that order's domains", "program": "dft", "known_error": "In our tests of r²SCAN on three crystals like wurtzite, d₃₃ was 2 to 20% from the measured one, and a soft crystal's coefficients, or those whose electrons' and atoms' parts largely cancel, can be much further off; none of those tests was on a magnet."}, "notes": ["The coefficients are the independent ones of one structural domain, in Voigt's notation, with x along a and y in the plane of a and b. e is for a held strain, and d for a free crystal.", "The remaining notes are on the crystal's structure and ground state.", "r²SCAN can choose the wrong magnetic order, or give one to a crystal that really has none."], "caution": "Some of these results are doubtful; see the notes after them.", "structure": {"cell": {"a": 5.313, "c": 10.437}, "sites": [["Cu", "4d", 0, 0.5, 0.25], ["Fe", "2a", 0, 0, 0], ["Ge", "2b", 0, 0, 0.5], ["S", "8i", 0.2452, 0.2452, 0.3741]], "relaxed_in": "r²SCAN", "starting_structure": "a measured one from the Crystallography Open Database"}, "values": {"largest_longitudinal_e_C_per_m2": 0.01, "largest_longitudinal_d_pC_per_N": 0.1, "largest_shear_d_pC_per_N": 1.3, "size_of_hydrostatic_d_pC_per_N": 0.0, "largest_longitudinal_g_mV_m_per_N": 1.2, "largest_thickness_coupling_k2_percent": 0.0, "largest_shear_thickness_coupling_k2_percent": 0.0, "largest_clamped_film_e31f_C_per_m2": 0.07, "largest_harvesting_figure_GPa": 0.0, "e_C_per_m2": {"e14": 0.05, "e36": -0.07}, "d_pC_per_N": {"d14": 1.0, "d36": -1.3}, "elastic_constants_GPa": {"C11": 110, "C12": 74.9, "C13": 66.2, "C33": 110, "C44": 46.5, "C66": 52.9}}, "ground_state": {"method": "r²SCAN", "program": "dft", "energy_above_hull_meV_per_atom": 0, "magnetic_order": "antiferromagnetic"}, "notes_on_the_results": {"notes": ["Perturbation theory here doesn't take r²SCAN with spin, so the electronic permittivity, on which k² and g rest in part, is PBEsol+U's. HSE06 gave no electronic permittivity. The response to a field didn't converge with the k-points of our usual mesh, and no finer one was run. So PBEsol stood in for HSE06, with a U of 3.5 eV on Fe. In our tests PBEsol+U's value was 8 to 34% above HSE06's in seven magnets, and 81% in one with a narrow gap, so it doesn't compare well with another crystal's in HSE06.", "The longitudinal e is largest in size along (x, y, z) = (0.58, 0.58, 0.58), at +0.01 C/m². Of that, +0.65 comes from the electrons with the atoms held, and −0.64 from the atoms' shifts.", "A plate's most nearly longitudinal thickness vibration has a coupling k² of under 0.1%, however the plate is cut. A shear thickness vibration's k² is under 0.1% in any cut.", "In a film that its substrate holds in the plane, the transverse coefficient e₃₁,f, which is the charge on its faces for a stretch in the plane, is up to 0.07 C/m² in size, with the film's normal along (x, y, z) = (0.26, 0.26, 0.93). With that normal, e₃₁,f is −0.07 C/m² for a stretch along (x, y, z) = (0.66, 0.66, −0.36), against +0.06 for one across that. Of the −0.07, +0.18 comes from the electrons with the atoms held, and −0.25 from the atoms' shifts, to which the vibration at 360 cm⁻¹ (70% S and 29% Ge, by kinetic energy) gives −0.21. The harvesting figure e₃₁,f²/ε is under 0.1 GPa.", "In size, the largest longitudinal d is 0.1 pC/N, along (x, y, z) = (0.58, 0.58, 0.58). The largest voltage coefficient g of a plate with electrodes on its faces, which is d over the free crystal's permittivity, both along its normal, is 1.2 mV m/N, along (x, y, z) = (0.58, 0.58, 0.57). The largest shear coefficient of any cut is 1.3 pC/N in size, with the field along c, and the shear in the plane normal to the field. The crystal isn't polar, so an equal pressure on all sides gives no polarisation.", "No total e here reaches 0.1 C/m², and two programs' values can differ by 0.02 C/m², so e and the figures that follow from it are rough.", "For comparison, the crystal was relaxed again and calculated wholly in PBEsol, with a U of 3.5 eV on Fe. Its volume there is 1.1% smaller. That gives a largest longitudinal e of 0.02 C/m² and d of 0.3 pC/N. That relaxation, and any run in PBEsol with phonons or Berry phases, count in this record's times, but not in its values.", "The remaining notes are on the crystal's structure and ground state.", "Without a U, the gap in r²SCAN of a compound with moments on an open d shell can be several times too narrow."]}, "run_times": {"this_property": ["r²SCAN finite-difference Γ-point phonons with their ground state (16 atoms, 98 k-points, spin-polarised): 30 min on 16 vCPUs (AMD EPYC).", "r²SCAN single point with Berry-phase polarisation, 33 runs (16 atoms, spin-polarised): from 4.8 min (7×7×7 k-mesh) to 16 min (9×9×9 k-mesh) on 16 vCPUs, summing to 4.6 h.", "r²SCAN single point with Berry-phase polarisation (16 atoms, 9×9×9 k-mesh, spin-polarised): 11 min on 32 vCPUs (AMD EPYC).", "HSE06 single point (16 atoms, 30 k-points, spin-polarised): 61 s on 16 vCPUs (AMD EPYC).", "HSE06 DFPT permittivity and Born charges with their ground state (16 atoms, 30 k-points, spin-polarised): 55 min on 32 vCPUs (AMD EPYC).", "PBEsol+U single point, 6 runs (16 atoms, spin-polarised): from 10 s (25 k-points, light settings) to 22 s (30 k-points) on 4 vCPUs (AMD EPYC), summing to 92 s.", "PBEsol+U single point, 3 runs (16 atoms, spin-polarised): from 18 s (144 k-points) to 31 s (160 k-points) on 16 vCPUs (AMD EPYC), summing to 71 s.", "PBEsol+U search for the lowest filling of the orbitals, 3 runs (16 atoms, spin-polarised, light settings): from 15 s (12 k-points) to 31 s (15 k-points) on 4 vCPUs (AMD EPYC), summing to 71 s.", "PBEsol+U single point with band energies, 4 runs (16 atoms, 144 k-points, spin-polarised): from 31 s (bands at 20 k-points) to 59 s (bands at 142 k-points) on 16 vCPUs, summing to 2.7 min.", "PBEsol+U DFPT permittivity and Born charges with their ground state (16 atoms, 98 k-points, 840-point k-mesh for the field's response in a reduced basis, spin-polarised): 25 min on 32 vCPUs (Intel Xeon).", "PBEsol+U relaxation (16 atoms, 64 k-points, spin-polarised, 5 steps): 31 s on 16 vCPUs (AMD EPYC).", "PBEsol+U DFPT Γ-point phonons, permittivity and Born charges with their ground state (16 atoms, 100 k-points, spin-polarised): 1.8 h on 16 vCPUs (AMD EPYC).", "PBEsol+U single point with Berry-phase polarisation, 9 runs (16 atoms, 7×7×7 k-mesh, spin-polarised): 4.4 to 8.5 min each on 16 vCPUs, summing to 57 min.", "Together these used 178 vCPU-hours."]}}